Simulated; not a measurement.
{"formula": "La5YBi6", "space_group": "C2/m", "property": "band gap", "method": {"name": "HSE06, without phonons or spin–orbit coupling, but for the values that name the coupling", "program": "dft", "known_error": "In our tests HSE06 closed several narrow gaps, of up to 0.3 eV, and an optical one of 0.75 eV. A zero can also be false where the real crystal has a lower symmetry."}, "structure": {"cell": {"a": 8.049, "b": 13.941, "c": 8.051, "beta": 109.48}, "sites": [["La", "2a", 0, 0, 0], ["La", "4g", 0, 0.3312, 0], ["La", "4h", 0, 0.166, 0.5], ["Y", "2d", 0, 0.5, 0.5], ["Bi", "4i", 0.2562, 0, 0.7474], ["Bi", "8j", 0.2448, 0.3366, 0.7451]], "relaxed_in": "r²SCAN+rVV10", "starting_structure": "a calculated one from the Alexandria database"}, "values": {"band_gap_eV": 0.0, "band_gap_with_spin_orbit_eV": 0.0}, "ground_state": {"method": "r²SCAN+rVV10", "program": "dft", "energy_above_hull_meV_per_atom": 8, "band_gap_eV": 0.0, "band_gap_with_spin_orbit_eV": 0.0, "magnetic_order": "none"}, "notes_on_the_results": {"notes": ["The valence and conduction bands overlap, by at least 0.49 eV.", "When HSE06 is made self-consistent with spin–orbit coupling, any gap is still under 0.05 eV.", "The remaining notes are on the crystal's structure and ground state.", "Spin–orbit coupling takes the ground state's density of states at the Fermi level from 0.09 to 0.17 per eV per atom."]}, "run_times": {"this_property": ["HSE06 single point with band energies (12 atoms, 36 k-points, bands at 4 k-points): 32 s on 32 vCPUs (AMD EPYC).", "HSE06+SOC single point (12 atoms, 36 k-points): 3.1 min on 32 vCPUs (AMD EPYC).", "Together these used 2.0 vCPU-hours."]}}